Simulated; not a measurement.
{"property": "core-level binding energies and their shifts (XPS)", "surface": "bare θ-TaN(0001), ending in Ta", "species": "Hhfac (hexafluoroacetylacetone (enol)), after a reaction on the surface. It is split into C5HF6O2 (bonded to the surface's Ta) and H (bonded to the surface's Ta). Within the adsorbate 1 O–H bond opened.", "structure_from": "r²SCAN+rVV10 in our DFT code relaxed it, after a search with a learned potential. That search was for the whole adsorbate and met this product on the way, so other products may lie lower, and the barrier to it wasn't calculated. In that functional it lies at -7.35 eV from the clean slab and the free adsorbate.", "slab": "The slab was cut from the bulk crystal, with 7 atomic layers, and Ta outermost on both sides. The lowest 3 are held at the bulk's places. Here its cell has 48 Ta, 36 N, 2 O, 5 C, 6 F and 2 H in all, on 0.89 nm², which makes 1.12 of the added species per nm². θ-TaN has the structure of WC, and isn't the usual hexagonal phase, ε. Barrier films are mostly cubic or amorphous. The clean face is metastable, as a rearranged form of a slab of 84 atoms lies about 2.9 eV lower in r²SCAN+rVV10.", "definition": "A binding energy is the energy that takes one electron out of that atom's core shell, with the other electrons relaxed and the nuclei held, as in the main line of an X-ray photoelectron spectrum (XPS). It counts from the Fermi level. For a shift from a gas, the clean face's work function is added. A shift is this line less the other, so that a positive one is a higher binding energy. Its initial-state part is the change in the depth of the shell's Kohn–Sham level without a hole, and its final-state part is the rest, which is negative where the hole is better screened. Satellites, multiplets and vibrations are left out.", "method": "Plane-wave PAW DFT in VASP 6.6.1, in r²SCAN, RPBE and PBEsol, all on that one structure, with a cutoff of 450 eV, real-space projectors, Gaussian smearing of 0.15 eV, a shifted 3×3 mesh, and the Coulomb kernel cut off across the vacuum. The PAW files are Ta_pv, N_GW, O, C, F and H. Each energy is the difference of two self-consistent total energies, with and without the hole (ΔSCF). The hole is spherical and has no spin, and the rest of the core is frozen. The runs have no spin. The electron goes to the Fermi level. Our own classical correction, for a charge and its mirror image with the calculated dipole, takes out the repulsion of the hole's periodic images. Charges are Bader's, from critic2, and count the hole's own. They're only a rough guide to a shift, since a hole makes its atom's basin swell, and the border between two atoms of one element moves easily. So a species' gain of Bader electrons overstates what the hole draws from the slab, most of all where its atom is bonded to the surface. A bond here is a distance within about 0.4 Å of the sum of two covalent radii.", "scale": "The calculation gives only differences, so each functional is made to match one measured line of each element, which no shift depends on: O 1s at 539.9 eV in H2O gas (as given by Ozaki et al., 2016); C 1s at 290.84 eV in CH4 gas (as given by Wang and Chong, 2025); F 1s at 694.31 eV in HF gas (as given by Beach, 1985); Ta 4f7/2 at 21.6 eV from the Fermi level in tantalum (as given by the X-Ray Data Booklet); N 1s at 405.52 eV in NH3 gas (as given by Jana and Herbert, 2023).", "known_errors": "Our lab check was on faces of metals, clean and with atoms or small molecules. r²SCAN missed 19 measured shifts of the substrate's own top atoms by 0.07 eV on average, or 20% of their mean size (RPBE by 0.06 eV and PBEsol by 0.06 eV), and by 0.1 at most, and had the right sign in 15 of the 15 of 0.2 eV or more. It missed 34 binding energies by 0.20 eV on average, or 0.05% (RPBE by 0.26 eV and PBEsol by 0.27 eV), and by 0.7 at most. In a change of those from one species or surface to another it missed by 0.29 eV, or 23% of the changes' mean size. That met our own marks. It had no case like this one, with such a species on this sort of substrate, so these values' errors may be larger. The scale of Ta is set in a metallic crystal, and carries over to other materials less well. On such scales r²SCAN's binding energies of gases were off from measurements by -0.1 to +0.1 eV for Sn, -1.2 to -0.3 eV for Ti, -1.1 to -0.3 eV for Cr, +0.3 to +0.4 eV for Fe and +0.2 to +0.9 eV for Co (at most 0.3%), and no other element was tested. A distance between such a line and another element's has that error too, and shifts between like compounds should be surer. On the molecules by which we chose the PAW files, r²SCAN's shifts differed on average from those of all-electron PySCF, whose whole core relaxes, by 0.03 eV for O (2%; 8 molecules; 0.05 eV in the final-state part alone), 0.05 eV for C (1%; 10 molecules; 0.03 eV in the final-state part alone), 0.03 eV for F (3%; 8 molecules; 0.01 eV in the final-state part alone), 0.19 eV for Ta (6%; 3 molecules; 0.07 eV in the final-state part alone) and 0.04 eV for N (1%; 8 molecules; 0.02 eV in the final-state part alone). In tests on Al, Cu or Ru, a line moved by 0.02 eV on average and 0.07 at most with the holes twice as far apart, at the same coverage (6 holes, in PBEsol); by 0.01 eV on average and 0.02 at most with a finer k-mesh (6 holes, in PBEsol); by 0.04 eV on average and 0.14 at most with a cutoff of 600 eV and exact projectors (6 holes, in r²SCAN). At the top of a tall species the holes' distance moved one by 0.11 eV. No thicker slab of a metal was tested. No shift of a surface species from a free molecule was checked against measurements, and such a one also has the error of the face's vacuum level. The lines are for this coverage, and include the field of the species in the other cells. In three PBEsol tests outside metals, a quarter of the coverage moved a line by 0.14 to 0.37 eV, or 14 to 27% of the species' change to the vacuum level. A line also depends on its structure: bonds 0.02 Å shorter moved one molecule's Hf 4f by 0.22 eV.", "not_calculated": "The lines of 1 further sort of atom in or beside the species.", "substrate": {"about": "Its own lines are of a hole in a supercell of 128 atoms of the bulk crystal, at the slab's calculated lattice. The scales' crystals have lattices of their own, so even a pure metal's line can differ a little from the one that sets its scale.", "binding_energy_eV": {"Ta 4f7/2": {"r²SCAN": 23.52, "RPBE": 23.37, "PBEsol": 23.3}, "N 1s": {"r²SCAN": 397.9, "RPBE": 398.02, "PBEsol": 398.23}}, "clean_face's_work_function_eV": {"r²SCAN": 5.14, "RPBE": 4.93, "PBEsol": 5.16}, "work_function_with_the_species_in_r²SCAN_eV": 5.38}, "lines": [{"line": "O 1s", "atom": "O1", "which_is": "O in C5HF6O2, bonded to C, and to 3 Ta of the surface", "atoms_like_it_with_itself": 2, "bond_lengths_ang": {"C": [1.46], "surface Ta": [2.11, 2.18, 2.25]}, "height_over_the_clean_face's_outermost_heavy_atom_ang": 1.4, "binding_energy_eV": {"r²SCAN": 532.53, "RPBE": 532.57, "PBEsol": 532.78}, "shifts": [{"from": "free Hhfac's O bonded to C", "eV": {"RPBE": -1.19, "PBEsol": -1.0}, "initial-state_part_in_r²SCAN_eV": 1.8, "final-state_part_in_r²SCAN_eV": -3.04}], "in_r²SCAN": {"bader_charge_without_and_with_the_hole_e": [-1.18, -0.75], "species'_gain_of_bader_electrons_with_the_hole": 0.62, "correction_for_the_hole's_images_already_included_eV": 0.0}}, {"line": "C 1s", "atom": "C2", "which_is": "C in C5HF6O2, bonded to H and 2 C, and to 2 Ta of the surface", "atoms_like_it_with_itself": 1, "bond_lengths_ang": {"H": [1.1], "C": [1.48, 1.49], "surface Ta": [2.46, 2.46]}, "height_over_the_clean_face's_outermost_heavy_atom_ang": 2.0, "binding_energy_eV": {"r²SCAN": 284.65, "RPBE": 284.7, "PBEsol": 284.83}, "shifts": [{"from": "free Hhfac's C bonded to H and 2 C", "eV": {"r²SCAN": -2.0, "RPBE": -1.94, "PBEsol": -1.82}, "initial-state_part_in_r²SCAN_eV": 0.98, "final-state_part_in_r²SCAN_eV": -2.98}], "in_r²SCAN": {"bader_charge_without_and_with_the_hole_e": [-0.38, -1.18], "species'_gain_of_bader_electrons_with_the_hole": 0.73, "correction_for_the_hole's_images_already_included_eV": -0.01}}, {"line": "F 1s", "atom": "F3", "which_is": "F in C5HF6O2, bonded to C", "atoms_like_it_with_itself": 6, "bond_lengths_ang": {"C": [1.35]}, "height_over_the_clean_face's_outermost_heavy_atom_ang": 3.2, "binding_energy_eV": {"r²SCAN": 687.12, "RPBE": 687.09, "PBEsol": 687.12}, "shifts": [{"from": "free Hhfac's F bonded to C (the mean of 6 such atoms, at 694.49 eV in r²SCAN, which lie from 694.41 to 694.63)", "eV": {"r²SCAN": -2.23, "RPBE": -2.23, "PBEsol": -2.17}, "initial-state_part_in_r²SCAN_eV": -0.15, "final-state_part_in_r²SCAN_eV": -2.08}], "in_r²SCAN": {"bader_charge_without_and_with_the_hole_e": [-0.68, 0.03], "species'_gain_of_bader_electrons_with_the_hole": 0.47, "range_of_the_like_atoms'_initial-state_shifts_from_this_one_eV": [-0.2, 0.04], "correction_for_the_hole's_images_already_included_eV": -0.11}}, {"line": "C 1s", "atom": "C4", "which_is": "C in C5HF6O2, bonded to O and 2 C, and to Ta of the surface", "atoms_like_it_with_itself": 2, "bond_lengths_ang": {"O": [1.46], "C": [1.49, 1.49], "surface Ta": [2.13]}, "height_over_the_clean_face's_outermost_heavy_atom_ang": 2.1, "binding_energy_eV": {"r²SCAN": 285.19, "RPBE": 285.2, "PBEsol": 285.37}, "shifts": [{"from": "free Hhfac's C bonded to O and 2 C (the mean of 2 such atoms, at 294.40 eV in r²SCAN, which lie from 294.33 to 294.47)", "eV": {"r²SCAN": -4.06, "RPBE": -3.92, "PBEsol": -3.78}, "initial-state_part_in_r²SCAN_eV": -0.91, "final-state_part_in_r²SCAN_eV": -3.15}], "in_r²SCAN": {"bader_charge_without_and_with_the_hole_e": [0.19, -0.64], "species'_gain_of_bader_electrons_with_the_hole": 0.77, "correction_for_the_hole's_images_already_included_eV": -0.01}}, {"line": "C 1s", "atom": "C5", "which_is": "C in C5HF6O2, bonded to 3 F and C", "atoms_like_it_with_itself": 2, "bond_lengths_ang": {"F": [1.34, 1.35, 1.35], "C": [1.49]}, "height_over_the_clean_face's_outermost_heavy_atom_ang": 3.3, "binding_energy_eV": {"r²SCAN": 291.46, "RPBE": 291.24, "PBEsol": 291.29}, "shifts": [{"from": "free Hhfac's C bonded to 3 F and C (the mean of 2 such atoms, at 298.93 eV in r²SCAN, which lie from 298.76 to 299.11)", "eV": {"r²SCAN": -2.33, "RPBE": -2.33, "PBEsol": -2.27}, "initial-state_part_in_r²SCAN_eV": -0.13, "final-state_part_in_r²SCAN_eV": -2.2}], "in_r²SCAN": {"bader_charge_without_and_with_the_hole_e": [1.84, 0.81], "species'_gain_of_bader_electrons_with_the_hole": 0.63, "correction_for_the_hole's_images_already_included_eV": -0.09}}, {"line": "Ta 4f7/2", "atom": "Ta6", "which_is": "surface Ta bonded to 3 N, and to 2 C and O of the species", "atoms_like_it_with_itself": 2, "bond_lengths_ang": {"N": [2.22, 2.26, 2.26], "species C": [2.13, 2.46], "species O": [2.25]}, "height_over_the_clean_face's_outermost_heavy_atom_ang": 0.0, "binding_energy_eV": {"r²SCAN": 22.92, "RPBE": 22.86, "PBEsol": 22.84}, "shifts": [{"from": "the substrate's own line", "eV": {"r²SCAN": -0.6, "RPBE": -0.5, "PBEsol": -0.46}, "initial-state_part_in_r²SCAN_eV": -0.29, "final-state_part_in_r²SCAN_eV": -0.31}], "in_r²SCAN": {"bader_charge_without_and_with_the_hole_e": [1.23, 0.64], "correction_for_the_hole's_images_already_included_eV": 0.0}}, {"line": "Ta 4f7/2", "atom": "Ta7", "which_is": "surface Ta bonded to H and 3 N", "atoms_like_it_with_itself": 2, "bond_lengths_ang": {"H": [2.04], "N": [2.19, 2.23, 2.26]}, "height_over_the_clean_face's_outermost_heavy_atom_ang": 0.0, "binding_energy_eV": {"r²SCAN": 22.81, "RPBE": 22.75, "PBEsol": 22.73}, "shifts": [{"from": "the substrate's own line", "eV": {"r²SCAN": -0.71, "RPBE": -0.62, "PBEsol": -0.57}, "initial-state_part_in_r²SCAN_eV": -0.27, "final-state_part_in_r²SCAN_eV": -0.44}], "in_r²SCAN": {"bader_charge_without_and_with_the_hole_e": [1.0, 0.3], "range_of_the_like_atoms'_initial-state_shifts_from_this_one_eV": [0.0, 0.05], "correction_for_the_hole's_images_already_included_eV": 0.0}}, {"line": "Ta 4f7/2", "atom": "Ta8", "which_is": "surface Ta bonded to 3 N, and to 2 O of the species", "atoms_like_it_with_itself": 1, "bond_lengths_ang": {"N": [2.21, 2.25, 2.26], "species O": [2.11, 2.12]}, "height_over_the_clean_face's_outermost_heavy_atom_ang": 0.0, "binding_energy_eV": {"r²SCAN": 23.33, "RPBE": 23.27, "PBEsol": 23.26}, "shifts": [{"from": "the substrate's own line", "eV": {"r²SCAN": -0.19, "RPBE": -0.09, "PBEsol": -0.04}, "initial-state_part_in_r²SCAN_eV": 0.17, "final-state_part_in_r²SCAN_eV": -0.36}], "in_r²SCAN": {"bader_charge_without_and_with_the_hole_e": [1.35, 0.81], "correction_for_the_hole's_images_already_included_eV": 0.0}}, {"line": "Ta 4f7/2", "atom": "Ta9", "which_is": "surface Ta bonded to H and 3 N, and to O of the species", "atoms_like_it_with_itself": 1, "bond_lengths_ang": {"H": [2.06], "N": [2.23, 2.23, 2.26], "species O": [2.18]}, "height_over_the_clean_face's_outermost_heavy_atom_ang": 0.0, "binding_energy_eV": {"r²SCAN": 23.13, "RPBE": 23.06, "PBEsol": 23.03}, "shifts": [{"from": "the substrate's own line", "eV": {"r²SCAN": -0.39, "RPBE": -0.31, "PBEsol": -0.27}, "initial-state_part_in_r²SCAN_eV": 0.04, "final-state_part_in_r²SCAN_eV": -0.43}], "in_r²SCAN": {"bader_charge_without_and_with_the_hole_e": [1.23, 0.62], "correction_for_the_hole's_images_already_included_eV": 0.0}}], "agreement_of_the_functionals": {"shifts_whose_sign_they_agree_on": 8, "shifts_whose_sign_they_disagree_on": 0, "other_shifts_within_0.1_eV_of_zero_in_one_or_more": 1, "their_mean_span": "0.15 eV, or 10% of the shifts' mean size"}, "clean_face's_top_atoms'_binding_energies_in_r²SCAN_eV": ["Ta bonded to 3 N, 0.0 Å deep: 22.60", "Ta bonded to 6 N, 2.9 Å deep: 23.29"], "structure": {"about": "In Å, with z along the outward normal. The atoms with lines are numbered, and the rest of the species and the slab's nearest atoms follow.", "cell_ang": [[10.15, 0.0, 0.0], [-5.075, 8.79, 0.0], [0.0, 0.0, 23.0]], "atoms": ["O1 0.00 0.00 0.00", "C2 1.91 -1.40 0.59", "F3 0.89 1.98 1.80", "C4 1.28 -0.06 0.70", "C5 1.27 0.70 1.98", "Ta6 1.80 0.10 -1.35", "Ta7 -3.35 0.03 -1.38", "Ta8 -0.82 -1.41 -1.35", "Ta9 -0.74 1.54 -1.35", "O 0.00 -2.82 0.00", "C 1.27 -2.74 0.70", "F 0.43 0.17 2.89", "F 2.50 0.70 2.51", "C 1.28 -3.52 1.97", "F 0.45 -3.01 2.89", "F 0.92 -4.80 1.78", "F 2.52 -3.51 2.49", "H 2.86 -1.40 1.14", "H -2.49 1.50 -0.27", "Ta 1.81 -2.91 -1.35", "Ta -0.76 -4.35 -1.35", "N -4.99 0.05 -2.83", "N -2.46 -1.41 -2.83", "N 2.63 1.53 -2.83", "N 0.08 0.06 -2.81", "N 0.08 3.00 -2.83", "N 0.07 -2.87 -2.81", "N 2.63 -1.40 -2.82", "N -2.46 1.54 -2.82", "Ta -5.80 -1.40 -1.36", "Ta -3.29 0.06 -4.25", "Ta -0.76 -1.40 -4.25", "Ta -0.76 1.53 -4.24", "Ta 1.77 0.06 -4.25", "Ta -0.74 4.43 -1.37", "Ta -3.34 -2.87 -1.38", "Ta -5.83 1.55 -1.37", "Ta -3.30 2.97 -1.37", "Ta 1.78 3.03 -1.37"]}, "run_times": ["the ground state of a slab in VASP, in PBEsol and then RPBE and then r²SCAN (99 atoms): 1,382 s on 16 vCPUs (Intel Xeon).", "a core hole of a slab in VASP, in PBEsol and then RPBE and then r²SCAN, 9 runs (99 atoms): 1,471 to 2,626 s each on 16 vCPUs (AMD EPYC, Intel Xeon)."]}